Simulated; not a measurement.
{"formula": "SrVGe3", "space_group": "P6_3/mmc", "property": "relaxed structure and formation energy", "method": {"name": "r²SCAN", "program": "dft", "known_error": "On magnetic metals in our tests, it missed measured formation enthalpies by 0.08 eV per atom and volumes by 2% on average. Its competing phases and elements may have used any of our builds. Put on one zero, their energies agreed within 0.13 meV per atom in nine of ten, but about one magnetic run in fifty ended in another state."}, "notes": ["A learned potential took the relaxation's first steps, and DFT finished it. No distortion of lower symmetry was looked for, except any that an order of spins or orbitals brings, so the crystal may be unstable against one.", "The hull is built from a list of measured and predicted phases of these elements, in the same method. Most of those were relaxed by a learned potential and then loosely by DFT, which in a few left the potential's cell as it was.", "In our tests the cohesive energies of 22 transition metals missed by 0.4 eV per atom on average, and a compound carries its elements' errors in proportion.", "The states at the Fermi level are averaged over about 0.1 eV.", "Our list of phases has no other structure of this formula, so none was compared."], "caution": "Some of these results are doubtful; see the notes after them.", "structure": {"cell": {"a": 6.257, "c": 5.815}, "sites": [["Sr", "2c", "1/3", "2/3", 0.25], ["V", "2a", 0, 0, 0], ["Ge", "6h", 0.8052, 0.6104, 0.25]], "relaxed_in": "r²SCAN", "before_relaxation": {"source": "a calculated one from the Alexandria database", "space_group": "P6_3/mmc", "cell": {"a": 6.311, "c": 5.781}, "sites": [["Sr", "2c", "1/3", "2/3", 0.25], ["V", "2a", 0, 0, 0], ["Ge", "6h", 0.8063, 0.6126, 0.25]]}}, "values": {"formation_energy_eV_per_atom": -0.408, "energy_above_hull_meV_per_atom": 70, "cohesive_energy_eV_per_atom": 4.03, "band_gap_eV": 0.0, "states_at_fermi_level_per_eV_per_atom": 0.38, "unenhanced_sommerfeld_coefficient_mJ_per_K2_per_mol_of_atoms": 0.88, "density_g_per_cm3": 6.0, "volume_Å3_per_atom": 19.71, "magnetic_order": "antiferromagnetic", "kind_of_order_is_decided_in_this_method": true, "net_moment_μB_per_formula_unit": 0.0, "dimensions_of_bonding": 3, "is_polar": false, "nearest_neighbours_Å": {"V–Ge": 2.56, "Sr–Ge": 3.14}, "neighbours": {"Sr": "12 Ge (6 at 3.14 and 6 at 3.27 Å) [distorted anticuboctahedron]", "V": "6 Ge at 2.56 Å and 2 V at 2.91 Å", "Ge": "2 V at 2.56 Å, 2 Ge at 2.60 Å and 4 Sr (2 at 3.14 and 2 at 3.27 Å)"}, "shortest_distances_of_other_pairs_Å": {"Sr–V": 3.89}, "lowest_mixture_of_other_formulas": [{"formula": "SrGe2", "space_group": "P-3m1", "share_of_atoms": 0.6, "formation_energy_eV_per_atom": -0.572, "structure_is_from": "the Materials Project"}, {"formula": "V5Ge3", "space_group": "I4/mcm", "share_of_atoms": 0.32, "formation_energy_eV_per_atom": -0.422, "structure_is_from": "the Materials Project"}, {"formula": "Ge", "share_of_atoms": 0.08}], "energy_above_that_mixture_meV_per_atom": 70}, "notes_on_the_results": {"notes": ["The formation energy is relative to fcc Sr (ferromagnetic in r²SCAN, unlike the real metal; the moments lower that metal by about 8 meV per Sr atom), bcc V and diamond Ge.", "Only some starts reach its moments, and DFT often gives such a metal moments that the real one lacks, so this one's may not be real."]}, "run_times": {"relaxation_and_ground_state": ["The learned potential PET-OMat, first guess at the structure, which DFT may not use (10 atoms): 9 s on 4 vCPUs (AMD EPYC).", "r²SCAN single point, 11 runs (10 atoms): from 8 s (7×7×7 k-mesh, light settings) to 29 s (7×7×7 k-mesh, spin-polarised, light settings) on 4 vCPUs (AMD EPYC), summing to 2.7 min.", "r²SCAN single point, 5 runs (20 atoms, spin-polarised): from 14 s (168 k-points, light settings) to 44 s (192 k-points, light settings) on 16 vCPUs (AMD EPYC), summing to 2.2 min.", "r²SCAN relaxation, 3 runs: from 7 s (10 atoms, 252 k-points, 6 steps) to 25 s (20 atoms, 100 k-points, spin-polarised, 5 steps) on 16 vCPUs (AMD EPYC), summing to 41 s.", "r²SCAN single point with band energies (20 atoms, 288 k-points, bands at 135 k-points, spin-polarised): 85 s on 16 vCPUs (AMD EPYC).", "Together these used 81 vCPU-minutes."]}}